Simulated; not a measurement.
{"formula": "Mg8Au2Ga", "space_group": "C2/m", "property": "optical response and colour of a metal", "method": {"name": "r²SCAN", "program": "dft", "known_error": "In our tests on 21 metals, its reflectance near 633 nm missed the measured one by 4 percentage points in the median, but by 19 to 28 in copper, TiN and AuAl₂, and in an earlier test by 38 in VN."}, "notes": ["The spectrum is that of independent particles, without local fields or spin–orbit coupling. The free electrons' damping isn't calculated, but taken as 0.1 eV. The transitions between bands are smeared by 0.1 eV, and their lifetimes, which would smooth peaks and dips, are left out.", "A reflectance is a flat surface's at normal incidence, and the colour is that of its mirror reflection in daylight. They and ε are means over polarisations. The film is free-standing and has that mean ε, and the sunlight is AM1.5G. The sphere is far smaller than the wavelength, and a value for a range is a mean over photon energy.", "The lowest plasmon is taken as the first energy at which ε₁ rises through zero with an ε₂ under 2, or under 5 if that zero is sharp. The strongest peak of energy loss can lie far higher. Over 8 eV ε₁ often grazes zero, so the plasmon can be many eV wide, and another zero could have counted. Its energy hasn't been tested against measurement."], "structure": {"cell": {"a": 15.653, "b": 4.57, "c": 6.683, "beta": 113.84}, "sites": [["Mg", "4i", 0.1029, 0, 0.4481], ["Mg", "4i", 0.1707, 0, 0.9383], ["Mg", "4i", 0.3088, 0, 0.722], ["Mg", "4i", 0.4772, 0, 0.2326], ["Au", "4i", 0.3232, 0, 0.3259], ["Ga", "2a", 0, 0, 0]], "relaxed_in": "r²SCAN", "starting_structure": "a calculated one from the Alexandria database"}, "values": {"unscreened_plasma_energy_of_free_electrons_eV": 5.82, "least_unscreened_plasma_energy_over_polarisations_eV": 5.54, "polarisation_of_plasmon_and_onset": "in the direction in which the crystal conducts best", "lowest_plasmon_eV": 11.64, "interband_onset_eV": null, "reflectance_percent": {"450 nm": 74, "550 nm": 76, "633 nm": 78, "650 nm": 78}, "permittivity_at_633_nm": {"ε1": -23, "ε2": 22}, "interband_ε2": {"0.5 eV": 82, "0.75 eV": 54, "1 eV": 35, "1.25 eV": 37, "1.5 eV": 40, "2 eV": 20, "3 eV": 8.3, "5 eV": 1.9}, "plasmonic_quality_−ε1/ε2_at_633_nm": 1.1, "colour_CIELAB": {"L*": 90, "a*": 1, "b*": 2, "C*": 2}, "sunlight_absorbed_by_an_opaque_piece_percent": 24, "daylight_through_a_10_nm_film_percent": 20, "width_of_hyperbolic_range_eV": 0.0, "absorption_of_a_small_sphere_in_water_um2_per_um3": {"400 to 700 nm": 11, "700 to 1350 nm": 3.1}, "mean_interband_ε2_from_800_to_2500_nm": 46}, "ground_state": {"method": "r²SCAN", "program": "dft", "energy_above_hull_meV_per_atom": 30, "magnetic_order": "none"}, "notes_on_the_results": {"notes": ["The free electrons' plasma energy is 5.82 eV (6.2 along b, 5.7 nearly perpendicular to the ab plane and 5.5 at 4° from a). The plasmon is given for light polarised in the direction in which the crystal conducts best. With the transitions between bands, the lowest plasmon lies at 11.64 eV, where that polarisation's ε₁ rises through zero and ε₂, with the free electrons' part, is 0.68.", "For light polarised in the direction in which the crystal conducts best, the ε₂ of the transitions between bands is already over 1 at 0.3 eV, the lowest energy that is looked at, so no onset is given. A clear window, in which it stays under 1 just above the plasmon, is looked for only where the plasmon lies under 5 eV.", "At 633 nm, depending on the polarisation, the reflectance runs from 76 to 79%, a contrast of 3 points.", "The absorption of a small sphere of it in water has no strong, clear peak between 0.5 and 5 eV, but rises to 267 μm² per μm³ by 5 eV. The sphere's plasmon needs ε₁ near −3.5 and a small ε₂."]}, "run_times": {"this_property": ["r²SCAN single point with independent-particle optics (11 atoms, 300 k-points, 63 empty bands, k·p interpolation between the k-points): 12 min on 16 vCPUs (AMD EPYC)."]}}